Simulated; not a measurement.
{"formula": "Y3ScO6", "space_group": "Ia-3", "property": "barrier to an ion's migration", "of": {"ion": "Y", "charge": 3, "mechanism": "vacancy", "path": "the easiest"}, "method": {"name": "r²SCAN in a supercell, on paths from nudged elastic bands in the learned potential PET-MAD", "program": "The DFT code, with UPET 0.3.1 and ASE 3.30 for the paths"}, "notes": ["The barrier is the least energy, above the lowest form of one isolated vacancy, at which the hops that were found join into an endless path. The energy to make the vacancy, its binding to other defects, and zero-point motion are left out.", "The supercell has 80 atoms and repeats every 10.4 Å, with the crystal's lattice held. The vacancy is made by removing Y³⁺, against a uniform background charge, so no polaron goes with it. A real vacancy may take a lower charge than that.", "The potential's own values and the size corrections come from structures that the learned potential PET-MAD relaxed and DFT didn't. The potential was trained on r²SCAN, and has no notion of charge.", "Each energy has its own size correction, for the strain between the defect and its periodic copies, which the potential finds in a cell of 320 atoms. By a sum over point charges, the charge's interaction with its copies makes the barrier too high by about 1.4 eV divided by the static permittivity, which wasn't calculated.", "The search follows a limited number of forms and hops, and can miss a lower path.", "Fixed settings of the search for hops, unless a run says otherwise: BFGS relaxes the defect's forms to 0.015 eV/Å or for 150 steps, whichever comes first. A band starts with 5 to 9 images between its ends, and has springs of 1 eV/Å² and the improved tangent. FIRE moves it to 0.3 eV/Å or for 25 steps, and then, with its top image climbing and looser limits for the others, to 0.04 eV/Å or for 80 steps. A band that passes a resting place is split there. A top image that hasn't settled is then moved on its own, by BFGS. A hop is given up if its ends relax to other places, if over 0.12 eV/Å is left on its top image, or if an atom jumps over 2.2 Å between images. In a larger cell BFGS relaxes each form and saddle to 0.01 eV/Å or for 110 steps, with a saddle kept from moving along its band. Any band still running 120 minutes into the search is stopped, and so is any relaxation at 180 minutes.", "Fixed settings of DFT's correction of a hop: it takes up to 10 quasi-Newton steps, which start from the potential's force constants and move no atom over 0.2 Å. They end once the next is predicted to change the energy by under 0.02 eV, or 0.06 after the last that is allowed, and that change is added. A saddle whose first forces reach 0.15 eV/Å (rms) is also tested by a step off it, if any step is left.", "The remaining notes are on the crystal's structure and ground state.", "The gap in r²SCAN is typically 20 to 30% too narrow, by our tests."], "caution": "Some of these results are doubtful; see the notes after them.", "structure": {"cell": {"a": 10.421}, "sites": [["Y", "24d", 0.2856, 0, 0.25], ["Sc", "8a", 0, 0, 0], ["O", "48e", 0.0921, 0.1357, 0.6277]], "relaxed_in": "r²SCAN", "starting_structure": "an ordered model of a disordered alloy, made by putting other elements into a structure from the Materials Project or the Crystallography Open Database and relaxing it with the learned potential PET-OMat"}, "values": {"barrier_by_its_own_sites_alone_eV": 2.23, "path_crosses_the_crystal": "in all three directions", "hops_calculated_in_DFT": [{"between": "two Y sites", "length_Å": 3.97, "saddle_above_the_lowest_form_eV": 2.23}], "neighbours_of_the_moving_ion": {"at_the_limiting_saddle": "3 O at 2.03 to 2.29 Å", "nearest_other_atom_there": "O at 2.79 Å", "nearest_O_there_had_they_not_moved": "1.80 to 2.23 Å", "nearest_O_when_it_is_on_its_lattice_site": "6 at 2.25 to 2.29 Å"}, "size_correction_in_the_barrier_eV": 0.0, "by_the_learned_potential_alone": {"barrier_by_its_own_sites_alone_eV": 2.13, "energies_along_the_limiting_hop_without_size_correction_eV": [0.0, 0.52, 1.42, 2.04, 1.9, 2.12, 1.64, 0.4, 0.01], "limiting_hop_bows_by_Å": 0.9}}, "ground_state": {"method": "r²SCAN", "program": "dft", "energy_above_hull_meV_per_atom": 29, "magnetic_order": "none"}, "notes_on_the_results": {"notes": ["Only hops between Y's own sites were tried, and the limiting one is 3.97 Å long, while Sc has like sites 3.43 Å from them. A path by way of those is probably lower, so this needn't be Y's real barrier. In three zinc-blende alloys, an ion's barrier by such long hops was 1.7 to 2.3 times that by short ones, at a composition where it had most of the sites.", "In the potential, and before any correction for the cell's size, the limiting hop has a resting place on the way, 0.23 eV below the saddle.", "On the potential's vacancy and saddle, r²SCAN found forces of 0.13 eV/Å (rms). Relaxing them in r²SCAN moved atoms by up to 0.05 Å. That took 1 step for the vacancy and 1 step for the saddle.", "In the supercell the potential has 2.12 eV for the saddle that limits its own easiest path, and on the same structures, with no atom moved, a second potential, PET-OMat, has 2.11 eV.", "The remaining notes are on the crystal's structure and ground state.", "The crystal lies 29 meV per atom above another structure of this formula, one built by analogy with a form of Ho₃ScO₆, in space group R-3."]}, "run_times": {"this_property": ["The learned potential PET-MAD, relaxations and nudged elastic bands for a vacancy's hops (79 atoms, at least 2 paths, minima and saddles relaxed again with 319 atoms): 8.0 min on 16 vCPUs (AMD EPYC).", "The learned potential PET-MAD, finite-difference Hessian to precondition DFT's steps, 2 runs (79 atoms): 2.1 to 2.2 min each on 4 vCPUs (AMD EPYC).", "r²SCAN single point, 4 runs (79 atoms, 1 k-point, charged cell): 26 to 27 s each on 4 vCPUs (AMD EPYC), summing to 1.8 min.", "Together these used 2.5 vCPU-hours."]}}